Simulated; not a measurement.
{"formula": "Ba3Cu2Ga9", "space_group": "Immm", "property": "relaxed structure and formation energy", "method": {"name": "r²SCAN", "program": "dft", "known_error": "On alloys and other crystals with few anions or none in our tests, it missed measured formation enthalpies by 0.05 eV per atom and volumes by 1.5% on average. Its competing phases and elements may have used any of our builds. Put on one zero, their energies agreed within 0.13 meV per atom in nine of ten, but about one magnetic run in fifty ended in another state."}, "notes": ["The hull is built from a list of measured and predicted phases of these elements, in the same method. Most of those were relaxed by a learned potential and then loosely by DFT, which in a few left the potential's cell as it was.", "In our tests the cohesive energies of 22 transition metals missed by 0.4 eV per atom on average, and a compound carries its elements' errors in proportion.", "The states at the Fermi level are averaged over about 0.1 eV.", "A label such as Ba1 counts that element's sites, in the structure's order.", "The formation energy is relative to bcc Ba, fcc Cu and α-Ga.", "Our list of phases has no other structure of this formula, so none was compared."], "caution": "Some of these results are doubtful; see the notes after them.", "structure": {"cell": {"a": 4.295, "b": 11.695, "c": 12.428}, "sites": [["Ba", "2a", 0, 0, 0], ["Ba", "4i", 0, 0, 0.292], ["Cu", "4h", 0, 0.2045, 0.5], ["Ga", "2d", 0.5, 0, 0.5], ["Ga", "8l", 0, 0.299, 0.113], ["Ga", "8l", 0, 0.3179, 0.3287]], "relaxed_in": "r²SCAN", "before_relaxation": {"source": "a guess, made by putting other elements into a known structure and scaling its cell", "space_group": "Immm", "cell": {"a": 4.603, "b": 10.192, "c": 13.312}, "sites": [["Ba", "2a", 0, 0, 0], ["Ba", "4i", 0, 0, 0.3022], ["Cu", "4h", 0, 0.1884, 0.5], ["Ga", "2d", 0.5, 0, 0.5], ["Ga", "8l", 0, 0.2822, 0.1392], ["Ga", "8l", 0, 0.365, 0.3455]]}}, "values": {"formation_energy_eV_per_atom": -0.357, "energy_above_hull_meV_per_atom": 106, "cohesive_energy_eV_per_atom": 3.17, "band_gap_eV": 0.0, "states_at_fermi_level_per_eV_per_atom": 0.34, "unenhanced_sommerfeld_coefficient_mJ_per_K2_per_mol_of_atoms": 0.8, "density_g_per_cm3": 6.21, "volume_Å3_per_atom": 22.29, "magnetic_order": "none", "dimensions_of_bonding": 3, "is_polar": false, "nearest_neighbours_Å": {"Cu–Ga": 2.51, "Ga–Ga": 2.65, "Ba–Ga": 3.36, "Ba–Ba": 3.63}, "neighbours": {"Ba1": "4 Ba (2 at 3.63 and 2 at 4.29 Å), 12 Ga (8 at 3.70 and 4 at 3.77 Å) and 4 Cu at 4.07 Å", "Ba2": "12 Ga at 3.36 to 3.75 Å, 2 Cu at 3.52 Å and 1 Ba at 3.63 Å", "Cu": "8 Ga (2 at 2.51, 4 at 2.57 and 2 at 3.21 Å) and 2 Ba at 3.52 Å", "Ga1": "4 Ga at 2.74 Å, 4 Cu at 3.21 Å and 4 Ba at 3.36 Å", "Ga2": "2 Cu at 2.57 Å, 5 Ga at 2.65 to 2.81 Å and 3 Ba (2 at 3.40 and 1 at 3.77 Å)", "Ga3": "1 Cu at 2.51 Å, 3 Ga (2 at 2.65 and 1 at 2.69 Å) and 5 Ba (2 at 3.38, 2 at 3.70 and 1 at 3.75 Å) [2 more Ga at 3.31 Å]"}, "lowest_mixture_of_other_formulas": [{"formula": "BaCu2Ga3", "space_group": "Cmcm", "share_of_atoms": 0.429, "formation_energy_eV_per_atom": -0.367, "structure_is_from": "OQMD"}, {"formula": "BaGa4", "space_group": "I4/mmm", "share_of_atoms": 0.357, "formation_energy_eV_per_atom": -0.509, "structure_is_from": "the Materials Project"}, {"formula": "BaGa2", "space_group": "P6/mmm", "share_of_atoms": 0.214, "formation_energy_eV_per_atom": -0.577, "structure_is_from": "the Materials Project"}], "energy_above_that_mixture_meV_per_atom": 106}, "notes_on_the_results": {"notes": ["DFT reaches this structure both by itself and after a learned potential has taken the relaxation's first steps. No distortion of lower symmetry was looked for, except any that an order of spins or orbitals brings, so the crystal may be unstable against one.", "The crystal's relaxation moved far from the starting structure.", "No moments survive from a start with parallel spins."]}, "run_times": {"relaxation_and_ground_state": ["The learned potential PET-MAD, first guess at the structure, which DFT may not use (14 atoms): 12 s on 4 vCPUs (AMD EPYC).", "r²SCAN single point, 4 runs (14 atoms): from 11 s (96 k-points, light settings) to 22 s (40 k-points, spin-polarised) on 4 vCPUs, summing to 69 s.", "r²SCAN single point (14 atoms, 288 k-points): 14 s on 16 vCPUs (AMD EPYC).", "r²SCAN relaxation, 3 runs (14 atoms): from 11 s (81 k-points, 3 steps) to 30 s (288 k-points, 5 steps) on 16 vCPUs (AMD EPYC), summing to 57 s.", "r²SCAN relaxation (14 atoms, 48 k-points, 11 steps): 52 s on 4 vCPUs (AMD EPYC).", "r²SCAN single point with band energies (14 atoms, 160 k-points, bands at 126 k-points): 30 s on 16 vCPUs (AMD EPYC).", "Together these used 36 vCPU-minutes."]}}